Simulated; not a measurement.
{"formula": "RbNaN4", "space_group": "I4_1/amd", "property": "optical response and colour of a metal", "method": {"name": "r²SCAN", "program": "dft", "known_error": "In our tests on 21 metals, its reflectance near 633 nm missed the measured one by 4 percentage points in the median, but by 19 to 28 in copper, TiN and AuAl₂, and in an earlier test by 38 in VN."}, "notes": ["The spectrum is that of independent particles, without local fields or spin–orbit coupling. The free electrons' damping isn't calculated, but taken as 0.1 eV. The transitions between bands are smeared by 0.1 eV, and their lifetimes, which would smooth peaks and dips, are left out.", "A reflectance is a flat surface's at normal incidence, and the colour is that of its mirror reflection in daylight. They and ε are means over polarisations. The film is free-standing and has that mean ε, and the sunlight is AM1.5G. The sphere is far smaller than the wavelength, and a value for a range is a mean over photon energy. The dip is the lowest clear local minimum from 390 to 750 nm, and its place is only rough.", "These are the figures of the magnetic order that is given, and can change much with that order. The plasma energy and colour can be far off if the moments are false.", "The lowest plasmon is taken as the first energy at which ε₁ rises through zero with an ε₂ under 2, or under 5 if that zero is sharp. The strongest peak of energy loss can lie far higher.", "The remaining notes are on the crystal's structure and ground state.", "r²SCAN can give a metal moments that are too large, or that the real one lacks, and can choose the wrong order."], "structure": {"origin_choice": 2, "cell": {"a": 5.987, "c": 11.635}, "sites": [["Rb", "4a", 0, 0.75, 0.125], ["Na", "4b", 0, 0.25, 0.375], ["N", "16h", 0, 0.1522, 0.6154]], "relaxed_in": "r²SCAN", "starting_structure": "a calculated one from the Alexandria database"}, "values": {"unscreened_plasma_energy_of_free_electrons_eV": 2.0, "least_unscreened_plasma_energy_over_polarisations_eV": 1.11, "polarisation_of_plasmon_and_onset": "across c", "lowest_plasmon_eV": 2.34, "interband_onset_eV": null, "width_of_clear_window_above_plasmon_eV": 5.04, "reflectance_percent": {"450 nm": 1, "550 nm": 54, "633 nm": 62, "650 nm": 66}, "permittivity_at_633_nm": {"ε1": -0.68, "ε2": 0.11}, "dip_in_reflectance": {"wavelength_nm": 430, "reflectance_percent": 0}, "interband_ε2": {"0.5 eV": 19, "0.75 eV": 12, "1 eV": 4.6, "1.25 eV": 1.7, "1.5 eV": 0.26, "2 eV": 0.05, "3 eV": 0.0, "5 eV": 0.39}, "plasmonic_quality_−ε1/ε2_at_633_nm": 6.2, "colour_CIELAB": {"L*": 73, "a*": 7, "b*": 102, "C*": 102}, "sunlight_absorbed_by_an_opaque_piece_percent": 41, "daylight_through_a_10_nm_film_percent": 99, "width_of_hyperbolic_range_eV": 0.44, "absorption_of_a_small_sphere_in_water_um2_per_um3": {"400 to 700 nm": 1.7, "700 to 1350 nm": 55}, "mean_interband_ε2_from_800_to_2500_nm": 6.4}, "ground_state": {"method": "r²SCAN", "program": "dft", "energy_above_hull_meV_per_atom": 25, "magnetic_order": "ferromagnetic", "kind_of_order_is_decided_in_this_method": false}, "notes_on_the_results": {"notes": ["The free electrons' plasma energy is 2.00 eV (2.3 across c and 1.1 along c). The plasmon is given for light polarised across c, where the crystal conducts best. With the transitions between bands, the lowest plasmon lies at 2.34 eV, where that polarisation's ε₁ rises through zero and ε₂, with the free electrons' part, is 0.05. By axis, the lowest plasmons are: 2.34 eV across c and 1.86 eV (a zero at 0.57 eV is too damped) along c.", "Up to 8 eV, the mean ε₂ of the transitions between bands has a local peak of 0.78 at 4.5 eV. For light polarised across c, the ε₂ of the transitions between bands is already over 1 at 0.3 eV, the lowest energy that is looked at, so no onset is given. But it falls under 1 higher up. Counting only energies below 5 eV, it stays there longest from 1.22 eV, and that stretch ends at 7.38 eV. It stays under 1 from the plasmon up to 7.38 eV, which is a clear window of 5.04 eV.", "At 633 nm, by axis, ε is −1.2 + 0.15i across c and 0.29 + 0.04i along c. Depending on the polarisation, it reflects 88% across c and 9% along c, a contrast of 79 points.", "Between 0.5 and 5 eV, a small sphere of it in water absorbs with its most prominent peak at 1.56 eV, where its cross-section for each volume is 357 μm² per μm³ and ε is −3.5 + 0.31i for the polarisation that absorbs most. The sphere's plasmon needs ε₁ near −3.5 and a small ε₂.", "From 1.88 eV to 2.32 eV the crystal is hyperbolic: ε₁ is negative for one polarisation and positive for another, and in both larger in size than ε₂. The loss matters least at 1.96 eV, where ε is −1.2 + 0.15i across c and 0.30 + 0.04i along c. Its lower end is set by the positive ε₁, and just beyond it ε is 0.04 + 0.05i along c. Its upper end is set by the negative ε₁, and just beyond it ε is −0.03 + 0.05i across c."]}, "run_times": {"this_property": ["r²SCAN single point with independent-particle optics (12 atoms, 432 k-points, 102 bands, k·p interpolation between the k-points, spin-polarised): 47 s on 16 vCPUs (Intel Xeon)."]}}